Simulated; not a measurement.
{"formula": "LiTaO3", "space_group": "R3c", "property": "core-level binding energy in X-ray photoemission", "of": {"line": "Ta 4f7/2"}, "method": {"name": "HSE06 without the valence electrons' spin–orbit coupling, with a core electron taken out of one atom in a supercell of 80 atoms, and the valence electrons relaxed (ΔSCF)", "program": "dft", "known_error": "In our tests without moments, this calculation in HSE06 put 15 measured lines of elements past Ti too low by 0.4 to 2.8 eV, so only differences between one element's crystals should be set against measurements."}, "notes": ["The hole leaves the supercell charged. The DFT code adds 0.48 eV for its periodic images, with the electrons' permittivity of 4.6 that it gives in r²SCAN.", "Counted from the valence band's top, an energy tells as much of that top as of the atom's charge, and a spectrum that is counted from the Fermi level would lie higher.", "By the DFT code's own estimate, its PAW data for the atom with the hole could move these energies by up to 0.25 eV.", "The energies are the calculation's own, with no measured line to set their scale. In the supercell, the DFT code's search for a lower state of the electrons was off. Satellites, vibrations and surfaces are left out.", "The remaining notes are on the crystal's structure and ground state.", "In a wide-gap oxide of Ti, V, Nb, Ta, Mo or W, the gap in r²SCAN is typically 0 to 15% below the measured edge of absorption, by our tests.", "With spin–orbit coupling a gap in r²SCAN is usually too narrow, so it needn't be nearer the real one than the gap without."], "caution": "The crystal's structure or ground state is in some doubt; see the notes after the results.", "structure": {"cell": {"a": 5.136, "c": 13.8}, "sites": [["Li", "6a", 0, 0, 0], ["Ta", "6a", 0, 0, 0.2168], ["O", "18b", 0.0471, 0.3437, 0.2856]], "relaxed_in": "r²SCAN", "starting_structure": "a measured one from the Crystallography Open Database"}, "values": {"binding_energy_from_the_valence_band_top_eV": 22.39, "counted_from": "the valence band's top"}, "ground_state": {"method": "r²SCAN", "program": "dft", "energy_above_hull_meV_per_atom": 0, "magnetic_order": "none"}, "notes_on_the_results": {"notes": ["The same calculation in plain r²SCAN gives 23.50 eV. Part of that difference is the core's own, and alike in all of the element's crystals.", "The remaining notes are on the crystal's structure and ground state.", "Learned potentials relaxed some other structures of this formula and put them higher, and DFT didn't calculate them, so one may still be lower."]}, "run_times": {"this_property": ["HSE06 single point (10 atoms, 72 k-points): 11 s on 16 vCPUs (AMD EPYC).", "r²SCAN DFPT permittivity and Born charges with their ground state (10 atoms, 108 k-points, 108-point k-mesh for the density and further k-points of its own for the field's response): 9 s on 4 vCPUs (AMD EPYC).", "pydefect, image-charge correction: 3 s on 4 vCPUs (Intel Xeon).", "HSE06 ΔSCF core-level binding energy from a ground state and a spin-polarised core-hole run (80 atoms, 9 k-points): 22 min on 16 vCPUs (AMD EPYC).", "r²SCAN single point (10 atoms, 72 k-points): 4 s on 4 vCPUs (AMD EPYC).", "r²SCAN ΔSCF core-level binding energy from a ground state and a spin-polarised core-hole run (80 atoms, 9 k-points): 54 s on 16 vCPUs (AMD EPYC).", "Together these used 6.3 vCPU-hours."]}}